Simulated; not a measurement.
{"material": "amorphous SiO₂/largely crystalline HfO₂ with an oxide layer of 75% Pm and 25% Eu", "family": "dipole layers between amorphous silica and largely crystalline hafnia", "design": {"dopant": "Eu", "codopant": "Pm", "share": 75}, "added_cations_1e14_per_cm2": {"Eu": 1.81, "Pm": 5.44}, "method": "Learned potentials made this structure. NEP89 quenched the two films, and PET-MAD relaxed them, and then, with every mass set to 25 u, melted the middle of the stack at 5000 K, held it at 3200 K for 4.5 ps, cooled it to 1400 K in 9 ps and then to 100 K, and relaxed it. r²SCAN in VASP at 420 eV (PAW, Γ point, dipole correction) then relaxed it for up to 12 steps, towards 0.12 eV/Å. Atoms tagged 0 stayed where the potentials put them, and those tagged 2 moved as one body. A threshold shift is the vacuum step of a blank, which is the same stack with a layer of HfO₂, less this stack's. The learned potential is poor for open 4f shells, so it melted Y in place of Eu, and only the DFT relaxation tells the two apart. There Eu is trivalent, with its 4f electrons held in the core, so their levels are left out of the gap. The learned potential is poor for open 4f shells, so it melted La in place of Pm, and only the DFT relaxation tells the two apart. There Pm is trivalent, with its 4f electrons held in the core, so their levels are left out of the gap. Our DFT code has no PAW file of Eu, Gd or Yb with 4f in the core, so VASP calculated these cells. The undoped ones are our DFT code's.", "check_against_measurements": "This method missed its check: for six elements, differences between mean shifts were 0.32 V off, where 0.25 was allowed and predicting no change gives 0.44. That supports a large change's direction, and not its size. The other quantities are unchecked. No measured shift was compared for Eu. No measured shift was compared for Pm.", "limits": "There is no silicon channel, gate metal or fixed charge, and the layer was put at the interface by hand. The potentials have no explicit long-range electrostatics. PET-MAD's energies favour large dipoles more than r²SCAN's do, so it probably exaggerates differences between layers. The slab's free faces can set its gap. The melt's height is fixed by an assumed volume for each oxide, which the added thickness mostly repeats.", "note": "This is one small glass. Its step scatters from glass to glass by 0.6 to 1.2 V, depending on the layer, so only the mean of many is a prediction. A state's shares are of its weight inside VASP's PAW spheres, and another division would give other shares.", "caution": "Some of these results are doubtful; see the notes after them.", "zero_of_the_shifts": "The blank only adds HfO₂ to HfO₂, which should shift nothing, yet its vacuum step lies 0.26 ± 0.05 V from that of the stack with no layer, for an unknown cause. So the zero of these shifts is unsure by about that much, and those from the blank were mostly more negative than the measured ones.", "threshold_shift_of_all_cells_V": {"mean": -0.5, "standard_error": 0.063, "cells": 128, "mean_from_the_stack_with_no_layer": -0.236}, "r2SCAN": {"vacuum_step_hafnia_less_silica_eV": -0.468, "slab_gap_eV": 4.252, "highest_filled_state_shares": {"O": 0.92, "Si": 0.0, "Hf": 0.04, "Pm": 0.04, "Eu": 0.01}, "lowest_empty_state_shares": {"O": 0.4, "Si": 0.19, "Hf": 0.06, "Pm": 0.33, "Eu": 0.02}, "threshold_shift_V": -1.172, "largest_force_left_eV_per_angstrom": 0.139, "dopants": {"Eu": {"effective_coordination_number": 6.01, "oxygen_bond_angstrom": 2.352, "share_of_its_oxygens_on_Si": 0.31, "share_of_its_oxygens_on_Hf": 0.69}, "Pm": {"effective_coordination_number": 4.86, "oxygen_bond_angstrom": 2.331, "share_of_its_oxygens_on_Si": 0.48, "share_of_its_oxygens_on_Hf": 0.43}}, "Si_O_Si_bridges": 43, "oxygens_on_one_Si": 10, "O_O_bonds": 0}, "HSE06_on_that_structure": {"slab_gap_eV": 5.216}, "structure_from_the_learned_potentials": {"cell_angstrom": [10.5, 10.5, 29.0], "elements": "O O Si O Si O Si O O O O Si O Si O O Si O O O O O O Si O O O O Si O O O Si Si Si O O Si O O Si O Si O O Si Si O O Si O Si Si O Si Si O O O O O O O O O O O Si O O Si Si O O Hf Hf O O O Hf Hf O O O O Hf Hf O Hf O Hf Hf O O O O O O O Hf Hf O O O O O O O O O Hf Hf O O O Hf Hf O O Hf O Hf O O O O Hf O Hf Hf O Hf Hf O O O O O Hf O Hf O O O Pm O Pm Pm O Pm Pm O O O O O O O O O O Eu Eu Pm", "tags": "00001100111011010101000000110000100001011011001110101111010001100100101011122122111212212221211121221111211112211212122221222111222112221212122111111111111111111111", "positions_angstrom": [[2.664, 7.051, 7.284], [5.564, 3.476, 7.756], [6.219, 0.589, 6.786], [2.446, 10.055, 8.696], [5.988, 3.336, 15.051], [5.406, 6.084, 12.031], [6.163, 3.412, 6.255], [1.375, 8.033, 5.251], [5.294, 8.604, 11.4], [6.732, 6.757, 9.896], [0.452, 6.469, 11.83], [8.824, 4.387, 7.073], [5.238, 4.532, 14.124], [5.583, 2.351, 10.858], [7.292, 1.156, 7.898], [2.316, 5.273, 13.464], [5.41, 6.345, 5.762], [4.132, 6.967, 9.7], [6.736, 7.254, 5.452], [0.072, 10.437, 9.596], [0.376, 8.959, 7.503], [8.032, 5.595, 7.753], [9.531, 3.603, 8.313], [0.558, 3.048, 8.335], [3.46, 4.846, 8.334], [6.916, 9.828, 6.051], [2.135, 1.662, 11.89], [7.152, 2.562, 10.353], [0.179, 8.973, 5.904], [4.008, 6.889, 5.068], [3.392, 2.081, 8.356], [5.607, 4.732, 5.438], [0.769, 2.374, 11.423], [7.649, 8.38, 6.243], [3.836, 6.4, 8.211], [9.908, 4.815, 5.933], [5.872, 1.86, 5.789], [10.385, 7.556, 10.791], [5.21, 6.528, 7.36], [1.156, 8.107, 9.917], [9.602, 10.439, 10.868], [7.77, 8.082, 7.854], [5.399, 7.144, 10.774], [9.297, 6.963, 9.75], [9.162, 8.438, 5.606], [3.307, 0.58, 7.733], [7.938, 6.817, 8.844], [9.808, 8.94, 11.577], [10.029, 1.292, 11.673], [0.934, 4.253, 5.827], [4.883, 2.173, 15.032], [4.21, 3.451, 8.619], [7.126, 1.113, 9.534], [5.54, 0.875, 10.019], [1.022, 9.358, 8.892], [5.779, 6.081, 13.631], [0.987, 2.714, 5.206], [4.607, 3.459, 10.194], [1.383, 4.032, 7.356], [1.86, 5.415, 5.194], [4.829, 0.07, 7.482], [0.943, 2.897, 9.882], [8.094, 0.064, 10.292], [2.594, 0.757, 6.278], [7.766, 3.491, 6.274], [7.542, 3.113, 14.743], [0.278, 0.039, 5.398], [2.464, 6.873, 5.664], [7.313, 6.245, 14.063], [0.528, 1.597, 7.587], [0.777, 5.266, 12.96], [1.073, 1.298, 6.057], [4.621, 5.347, 18.245], [10.294, 5.677, 14.153], [8.926, 5.326, 19.788], [2.437, 8.727, 23.512], [0.966, 8.73, 22.118], [1.855, 2.141, 19.009], [8.937, 8.738, 21.911], [2.439, 1.725, 23.511], [8.983, 8.817, 19.659], [10.236, 0.018, 20.244], [9.094, 9.889, 14.985], [1.291, 10.478, 23.932], [2.946, 9.624, 17.857], [2.438, 5.223, 23.509], [10.354, 3.476, 22.396], [4.489, 3.482, 20.153], [7.691, 5.228, 23.496], [3.736, 6.975, 23.882], [5.101, 6.977, 22.406], [3.517, 1.556, 19.876], [3.735, 10.476, 23.887], [7.309, 1.981, 18.502], [0.133, 8.781, 18.298], [5.307, 8.581, 18.436], [8.938, 1.727, 21.914], [6.157, 0.018, 16.49], [0.97, 5.225, 22.113], [5.099, 10.477, 22.408], [3.352, 5.388, 19.778], [1.682, 1.122, 16.636], [2.364, 10.364, 20.15], [4.76, 6.907, 20.314], [3.683, 8.731, 21.926], [7.882, 9.157, 17.976], [10.238, 6.932, 20.209], [4.679, 1.641, 18.194], [4.942, 10.481, 20.22], [6.213, 8.728, 22.112], [5.102, 3.476, 22.405], [1.212, 3.05, 17.182], [9.75, 3.473, 20.211], [6.215, 1.725, 22.119], [9.719, 5.532, 17.967], [10.356, 6.977, 22.394], [3.642, 8.802, 19.666], [8.988, 6.98, 23.864], [6.545, 10.475, 23.93], [7.69, 8.728, 23.497], [8.941, 5.229, 21.911], [6.215, 6.744, 18.686], [1.291, 3.477, 23.932], [8.986, 10.48, 23.874], [3.687, 1.724, 21.925], [2.387, 7.184, 19.461], [1.172, 0.086, 18.45], [9.241, 7.337, 15.917], [7.693, 1.726, 23.502], [10.353, 10.48, 22.399], [3.735, 3.472, 23.881], [6.344, 10.421, 18.52], [8.953, 1.608, 19.754], [6.215, 5.228, 22.111], [6.546, 3.48, 23.927], [1.293, 6.974, 23.927], [7.761, 7.142, 19.871], [8.986, 3.479, 23.867], [0.786, 6.798, 18.176], [3.687, 5.223, 21.925], [5.805, 3.408, 18.419], [0.969, 1.728, 22.117], [6.547, 6.979, 23.925], [7.718, 10.464, 20.071], [8.67, 1.346, 15.992], [4.888, 7.097, 14.538], [3.934, 10.293, 12.024], [3.484, 5.812, 15.927], [1.639, 7.091, 16.399], [7.178, 8.406, 15.65], [0.2, 8.207, 14.774], [9.963, 1.306, 18.04], [10.032, 3.336, 16.181], [2.563, 3.679, 15.883], [3.405, 10.453, 14.105], [5.996, 3.934, 16.561], [7.065, 4.731, 19.261], [0.548, 3.731, 12.336], [1.886, 4.887, 18.412], [6.873, 6.514, 16.901], [5.067, 2.015, 12.315], [3.888, 0.466, 16.145], [8.721, 5.207, 15.643], [3.17, 3.012, 13.582]]}, "structure_after_r2SCAN": {"cell_angstrom": [10.5, 10.5, 29.0], "elements": "O O Si O Si O Si O O O O Si O Si O O Si O O O O O O Si O O O O Si O O O Si Si Si O O Si O O Si O Si O O Si Si O O Si O Si Si O Si Si O O O O O O O O O O O Si O O Si Si O O Hf Hf O O O Hf Hf O O O O Hf Hf O Hf O Hf Hf O O O O O O O Hf Hf O O O O O O O O O Hf Hf O O O Hf Hf O O Hf O Hf O O O O Hf O Hf Hf O Hf Hf O O O O O Hf O Hf O O O Pm O Pm Pm O Pm Pm O O O O O O O O O O Eu Eu Pm", "tags": "00001100111011010101000000110000100001011011001110101111010001100100101011122122111212212221211121221111211112211212122221222111222112221212122111111111111111111111", "positions_angstrom": [[2.664, 7.051, 7.284], [5.564, 3.476, 7.756], [6.219, 0.589, 6.786], [2.446, 10.055, 8.696], [5.882, 3.025, 14.698], [5.29, 6.105, 11.97], [6.163, 3.412, 6.255], [1.375, 8.033, 5.251], [5.263, 8.662, 11.283], [6.661, 6.755, 9.854], [0.418, 6.423, 11.744], [8.824, 4.387, 7.073], [5.218, 4.358, 13.874], [5.58, 2.315, 10.838], [7.292, 1.156, 7.898], [2.297, 5.322, 13.315], [5.41, 6.345, 5.762], [4.069, 6.989, 9.682], [6.736, 7.254, 5.452], [0.091, 10.426, 9.618], [0.376, 8.959, 7.503], [8.032, 5.595, 7.753], [9.531, 3.603, 8.313], [0.558, 3.048, 8.335], [3.46, 4.846, 8.334], [6.916, 9.828, 6.051], [2.127, 1.601, 11.838], [7.16, 2.518, 10.378], [0.179, 8.973, 5.904], [4.008, 6.889, 5.068], [3.392, 2.081, 8.356], [5.607, 4.732, 5.438], [0.757, 2.313, 11.394], [7.649, 8.38, 6.243], [3.836, 6.4, 8.211], [9.908, 4.815, 5.933], [5.872, 1.86, 5.789], [10.358, 7.534, 10.745], [5.21, 6.528, 7.36], [1.134, 8.078, 9.88], [9.584, 10.406, 10.866], [7.77, 8.082, 7.854], [5.339, 7.173, 10.741], [9.248, 6.957, 9.734], [9.162, 8.438, 5.606], [3.307, 0.58, 7.733], [7.893, 6.809, 8.839], [9.8, 8.903, 11.561], [10.0, 1.27, 11.656], [0.934, 4.253, 5.827], [4.562, 2.097, 14.832], [4.21, 3.451, 8.619], [7.126, 1.088, 9.529], [5.531, 0.867, 9.953], [1.023, 9.351, 8.89], [5.691, 5.971, 13.555], [0.987, 2.714, 5.206], [4.623, 3.455, 10.191], [1.383, 4.032, 7.356], [1.86, 5.415, 5.194], [4.829, 0.07, 7.482], [0.946, 2.874, 9.871], [8.091, 0.02, 10.258], [2.594, 0.757, 6.278], [7.766, 3.491, 6.274], [7.292, 2.495, 14.182], [0.278, 0.039, 5.398], [2.464, 6.873, 5.664], [7.25, 6.204, 13.884], [0.528, 1.597, 7.587], [0.743, 5.232, 12.867], [1.073, 1.298, 6.057], [4.438, 5.084, 17.752], [10.207, 5.608, 14.014], [8.686, 5.084, 19.401], [2.177, 8.502, 23.077], [0.707, 8.505, 21.684], [1.669, 1.966, 18.586], [8.678, 8.513, 21.477], [2.179, 1.5, 23.077], [8.781, 8.593, 19.291], [10.008, -0.182, 19.851], [8.922, 9.584, 14.74], [1.032, 10.253, 23.498], [2.722, 9.43, 17.489], [2.178, 4.998, 23.075], [10.095, 3.251, 21.962], [4.267, 3.27, 19.715], [7.432, 5.004, 23.061], [3.476, 6.751, 23.447], [4.841, 6.753, 21.972], [3.315, 1.344, 19.449], [3.475, 10.251, 23.452], [7.103, 1.747, 18.154], [-0.053, 8.61, 17.989], [5.103, 8.36, 18.03], [8.678, 1.503, 21.479], [6.113, -0.182, 16.11], [0.71, 5.001, 21.678], [4.839, 10.252, 21.974], [3.118, 5.175, 19.289], [1.491, 0.925, 16.258], [2.149, 10.168, 19.743], [4.496, 6.662, 19.877], [3.424, 8.506, 21.491], [7.685, 8.929, 17.638], [9.999, 6.697, 19.759], [4.529, 1.414, 17.807], [4.714, 10.252, 19.806], [5.954, 8.504, 21.678], [4.842, 3.252, 21.971], [0.979, 2.837, 16.752], [9.524, 3.239, 19.831], [5.956, 1.501, 21.685], [9.575, 5.094, 17.637], [10.097, 6.753, 21.96], [3.392, 8.574, 19.236], [8.729, 6.756, 23.43], [6.286, 10.25, 23.496], [7.431, 8.504, 23.063], [8.682, 5.004, 21.476], [5.996, 6.518, 18.333], [1.031, 3.253, 23.498], [8.727, 10.255, 23.44], [3.428, 1.499, 21.491], [2.162, 6.963, 18.936], [0.951, -0.1, 18.07], [9.341, 7.091, 16.028], [7.433, 1.501, 23.067], [10.093, 10.255, 21.964], [3.476, 3.248, 23.447], [6.149, 10.215, 18.172], [8.736, 1.391, 19.354], [5.956, 5.004, 21.677], [6.286, 3.256, 23.492], [1.034, 6.75, 23.493], [7.54, 6.912, 19.49], [8.726, 3.254, 23.432], [0.442, 6.626, 17.666], [3.428, 4.998, 21.491], [5.635, 3.187, 18.003], [0.71, 1.504, 21.682], [6.288, 6.754, 23.491], [7.498, 10.238, 19.694], [8.409, 1.084, 15.658], [4.807, 6.872, 14.567], [3.883, 10.31, 11.835], [3.179, 5.651, 15.667], [1.532, 7.049, 16.03], [7.161, 8.204, 15.509], [0.041, 8.004, 14.55], [9.737, 1.079, 17.644], [9.776, 3.018, 15.769], [2.261, 3.528, 15.416], [3.229, 9.925, 13.788], [6.261, 3.624, 16.182], [6.82, 4.494, 18.922], [0.591, 3.677, 12.296], [1.719, 4.723, 17.851], [6.862, 6.271, 16.655], [4.974, 1.908, 12.242], [3.686, 0.16, 15.768], [8.526, 4.982, 15.507], [3.126, 3.115, 13.319]]}, "notes_on_the_results": {"known_limit": "Where our DFT code holds a lanthanide's 4f shell in the core, it uses pslibrary's PAW files with an added f projector. That projector was set by agreement with VASP, so a repeat in VASP isn't wholly independent. "}, "run_times": ["melt and quench of 2 cells with the learned potential PET-MAD, 64 runs (164 atoms): 1,916 to 7,999 s each on 4 vCPUs (AMD EPYC, Intel Xeon).", "r²SCAN relaxation in VASP, 128 runs (164 atoms): 861 to 7,116 s each on 16 vCPUs (AMD EPYC, Intel Xeon).", "HSE06 single point in VASP, 4 runs (164 atoms): 1,146 to 2,007 s each on 16 vCPUs (AMD EPYC)."]}